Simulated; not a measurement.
{"formula": "Sc3TiZn4", "space_group": "P4/mmm", "property": "relaxed structure and formation energy", "method": {"name": "r²SCAN", "program": "dft", "known_error": "On alloys and other crystals with few anions or none in our tests, it missed measured formation enthalpies by 0.05 eV per atom and volumes by 1.5% on average. Its competing phases and elements may have used any of our builds. Put on one zero, their energies agreed within 0.13 meV per atom in nine of ten, but about one magnetic run in fifty ended in another state."}, "notes": ["A learned potential took the relaxation's first steps, and DFT finished it. No distortion of lower symmetry was looked for, except any that an order of spins or orbitals brings, so the crystal may be unstable against one.", "The hull is built from a list of measured and predicted phases of these elements, in the same method. Most of those were relaxed by a learned potential and then loosely by DFT, which in a few left the potential's cell as it was.", "In our tests the cohesive energies of 22 transition metals missed by 0.4 eV per atom on average, and a compound carries its elements' errors in proportion.", "The states at the Fermi level are averaged over about 0.1 eV.", "A label such as Sc1 counts that element's sites, in the structure's order.", "The formation energy is relative to hcp Sc (ferromagnetic in r²SCAN, unlike the real metal; the moments lower that metal by about 40 meV per Sc atom), ω-Ti (lower in r²SCAN than its usual form) and hcp Zn.", "Our list of phases has no other structure of this formula, so none was compared.", "r²SCAN can give a metal moments that are too large, or that the real one lacks, and can choose the wrong order."], "values": {"formation_energy_eV_per_atom": -0.355, "energy_above_hull_meV_per_atom": 16, "cohesive_energy_eV_per_atom": 3.19, "band_gap_eV": 0.0, "states_at_fermi_level_per_eV_per_atom": 0.6, "unenhanced_sommerfeld_coefficient_mJ_per_K2_per_mol_of_atoms": 1.41, "density_g_per_cm3": 5.21, "volume_Å3_per_atom": 17.7, "magnetic_order": "antiferromagnetic", "kind_of_order_is_decided_in_this_method": true, "net_moment_μB_per_formula_unit": 0.0, "dimensions_of_bonding": 3, "is_polar": false, "nearest_neighbours_Å": {"Ti–Zn": 2.75, "Sc–Zn": 2.87}, "neighbours": {"Sc1": "8 Zn at 2.88 Å and 6 Sc (4 at 3.31 and 2 at 3.35 Å)", "Sc2": "8 Zn (4 at 2.87 and 4 at 2.88 Å), 1 Ti at 3.11 Å and 5 Sc (4 at 3.31 and 1 at 3.35 Å)", "Ti": "8 Zn at 2.75 Å, 2 Sc at 3.11 Å and 4 Ti at 3.31 Å", "Zn1": "8 Sc at 2.88 Å and 6 Zn (4 at 3.31, 1 at 3.34 and 1 at 3.35 Å)", "Zn2": "4 Ti at 2.75 Å, 4 Sc at 2.87 Å and 6 Zn (1 at 2.90, 4 at 3.31 and 1 at 3.35 Å)"}, "lowest_mixture_of_other_formulas": [{"formula": "ScZn", "space_group": "Pm-3m", "share_of_atoms": 0.75, "formation_energy_eV_per_atom": -0.407, "structure_is_from": "the Materials Project"}, {"formula": "TiZn", "space_group": "P4/mmm", "share_of_atoms": 0.25, "formation_energy_eV_per_atom": -0.263, "structure_is_by_analogy": true}], "energy_above_that_mixture_meV_per_atom": 16}, "structure": {"cell": {"a": 3.309, "c": 12.93}, "sites": [["Sc", "1a", 0, 0, 0], ["Sc", "2g", 0, 0, 0.2595], ["Ti", "1b", 0, 0, 0.5], ["Zn", "2h", 0.5, 0.5, 0.1292], ["Zn", "2h", 0.5, 0.5, 0.388]], "relaxed_in": "r²SCAN", "before_relaxation": {"source": "a calculated one from the Alexandria database", "space_group": "P4/mmm", "cell": {"a": 3.298, "c": 13.202}, "sites": [["Sc", "1a", 0, 0, 0], ["Sc", "2g", 0, 0, 0.2587], ["Ti", "1b", 0, 0, 0.5], ["Zn", "2h", 0.5, 0.5, 0.1298], ["Zn", "2h", 0.5, 0.5, 0.389]]}}, "run_times": {"relaxation_and_ground_state": ["The learned potential PET-MAD, first guess at the structure, which DFT may not use (8 atoms): 12 s on 4 vCPUs (Intel Xeon).", "r²SCAN single point, 8 runs: from 7 s (8 atoms, 288 k-points, light settings) to 38 s (8 atoms, 768 k-points, spin-polarised) on 4 vCPUs (AMD EPYC), summing to 2.6 min.", "r²SCAN single point, 4 runs (spin-polarised): from 14 s (16 atoms, 144 k-points, light settings) to 30 s (32 atoms, 72 k-points, light settings) on 16 vCPUs (AMD EPYC), summing to 87 s.", "r²SCAN relaxation (8 atoms, 256 k-points, spin-polarised, 5 steps): 15 s on 16 vCPUs (AMD EPYC).", "r²SCAN single point with band energies (16 atoms, 384 k-points, bands at 170 k-points, spin-polarised): 43 s on 16 vCPUs (AMD EPYC).", "Together these used 50 vCPU-minutes."]}}